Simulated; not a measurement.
{"formula": "NpFeC2", "space_group": "Amm2", "property": "plasma frequency and Fermi velocity", "method": {"name": "r²SCAN", "program": "The DFT code and BoltzTraP2 26.3.1", "known_error": "In our tests on 28 metals, its plasma frequencies missed the measured ones by 13% in the median and were mostly too high, most of all in the magnets Fe and FeSn, at 1.7 and 2.6 times the measured."}, "notes": ["BoltzTraP2 interpolated the bands from 550 irreducible k-points. The sums over the Fermi surface are at 300 K, without spin–orbit coupling, averaged over magnetic domains. The plasma frequency is Drude's, unscreened. All electrons are taken to have one mean free path λ, which isn't calculated. Correlations that make electrons heavier are left out.", "In reality an actinide's 5f bands are much changed by spin–orbit coupling and by correlation, which are left out, so these figures are only a rough guide wherever those bands reach the Fermi level.", "These are the figures of the magnetic order that is given, and can change much with that order.", "The remaining notes are on the crystal's structure and ground state.", "r²SCAN puts the magnetic metals Cr, Fe and Co too low in energy beside many of their compounds, so one that has been made can seem unstable, most of all where that element is among its competing phases.", "A partly filled 5f shell has several states in r²SCAN, and a calculation can end in one that is up to 0.1 eV per atom above the lowest, with another gap and another ranking of the magnetic orders. In our tests, r²SCAN's volumes for metals with moments on uranium, plutonium or americium ran from 6% too small to 15% too large.", "The ground state's moments on neptunium are the spins alone, without the orbital moments that spin–orbit coupling brings. The real moments on neptunium, and their order, may be quite different, and in many such metals they vanish.", "DFT can miss strong correlation in the 5f bands of neptunium, so the real states at the Fermi level may be quite different.", "r²SCAN can give a metal moments that are too large, or that the real one lacks, and can choose the wrong order."], "caution": "The crystal's structure or ground state is in some doubt; see the notes after the results.", "structure": {"cell": {"a": 3.702, "b": 4.571, "c": 5.951}, "sites": [["Np", "2a", 0, 0, 0], ["Fe", "2b", 0.5, 0, 0.4036], ["C", "4e", 0.5, 0.1557, 0.7125]], "relaxed_in": "r²SCAN", "starting_structure": "a calculated one, made by putting other elements into a structure from the Materials Project or the Crystallography Open Database and relaxing it with the learned potential PET-OMat"}, "values": {"plasma_frequency_eV": 1.63, "rms_fermi_velocity_1e5_m_per_s": 1.43, "resistivity_times_mean_free_path_1e-16_ohm_m2": 28.9, "lowest_plasma_frequency_eV": 1.35, "highest_plasma_frequency_eV": 1.94, "resistivity_times_mean_free_path_along_best_axis_1e-16_ohm_m2": 20.8, "resistivity_times_mean_free_path_along_worst_axis_1e-16_ohm_m2": 41.2}, "ground_state": {"method": "r²SCAN", "program": "dft", "energy_above_hull_meV_per_atom": 38, "magnetic_order": "antiferromagnetic", "kind_of_order_is_decided_in_this_method": false}, "notes_on_the_results": {"notes": ["The plasma frequency is 1.94 eV along a, 1.52 along b and 1.35 along c, with a root mean square of 1.63. On their own k-mesh, these sums have 0.62 states per eV and atom at the Fermi level.", "The resistivity times λ is 20.8 × 10⁻¹⁶ Ω m² along a, 31.9 along b and 41.2 along c, with a harmonic mean of 28.9.", "The remaining notes are on the crystal's structure and ground state.", "The magnetic order is undecided, since the lowest states are too close to rank with confidence.", "In its magnetic order, a distortion strains the crystal by up to 0.7% and shifts atoms by up to 0.03 Å, which is averaged out in the structure that is given."]}, "run_times": {"this_property": ["r²SCAN single point with band energies, 3 runs (8 atoms, 910 k-points, spin-polarised): from 1.7 min (bands at 550 k-points) to 2.2 min (bands at 320 k-points) on 16 vCPUs (Intel Xeon), summing to 5.7 min.", "BoltzTraP2, band interpolation and Boltzmann transport, 2 runs (8 atoms, 8 bands): 3 s (204 irreducible k-points) and 4 s (550 irreducible k-points) on 4 vCPUs (AMD EPYC).", "Together these used 92 vCPU-minutes."]}}